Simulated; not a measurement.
{"material": "Dy on diamond(111)", "family": "contacts to diamond", "design": {"semiconductor": "diamond", "face": "(111)", "contact": "Dy", "termination": null}, "name": "Dy on diamond(111)", "semiconductor": "diamond", "semiconductor_face": "(111)", "contact": "Dy", "contact_structure": "hcp", "contact_space_group": "P6_3/mmc", "spin": "none, so any magnetic order is left out", "terminating_element": null, "segregated_element": null, "method": "Periodic cells of alternating semiconductor and contact, each with two interfaces and its own orientation of the contact, which takes the strain. The learned potential PET-MAD chose each cell's endings and arrangement. Our DFT code then relaxed all but the semiconductor's middle in r²SCAN (PAW, 480 eV). A barrier joins r²SCAN's Fermi level to the bulk's HSE06 band edges through the electrostatic potential in that middle, with spin–orbit coupling in the valence edge. It and the interface energy are means of the cell's two interfaces. The interface energy is against the bulk semiconductor and the strained contact, whose strain energy is the learned potential's, at the chemical potentials given, which are in the middle of any range that is left free, and against the pure element for any added atoms. That with no reservoir has each cell at the potentials that favour it least, of those that the two crystals allow. A relaxation has settled once its forces are under 0.12 eV/Å and the next step promises under 0.03 eV, or once they are under 0.35 eV/Å and two steps have gained under 0.03 eV.", "check_against_measurements": {"summary": "This method failed its comparison with measurements on such contacts. Against published hole barriers of 38 contacts on bare or terminated diamond, it was 0.62 eV off (root mean square), and 0.31 eV too high on average. The difference between two contacts or terminations was 0.66 eV off, which ties with the 0.67 eV of predicting none. Compounds and interface energies are unchecked. That comparison came before terminated faces were made to keep their order, and a rerun of most of those cases was no better. The calculated gap is 5.30 eV, against a measured 5.47 (as quoted by Baumann and Nemanich, Journal of Applied Physics 83, 2072, 1998). So these values are this method's, and aren't known to be a real contact's.", "properties": {}}, "known_limit": "Where our DFT code holds a lanthanide's 4f shell in the core, it uses pslibrary's PAW files with an added f projector. That projector was set by agreement with VASP, so a repeat in VASP isn't wholly independent.", "notes": ["the 4f electrons of Dy are held in the core, as for a trivalent atom", "every interface is clean and at 0 K; the search lets the outer 3 to 4 Å of each crystal mix, which for a reactive metal can take up most or all of the contact, as that may be only 11 Å thick", "the search is short and can miss the lowest arrangement, and the barriers have no image lowering or band bending", "the k-mesh is shifted to leave out the zone's centre, so states at a band's very edge aren't sampled; a negative barrier means that the Fermi level lies in the band, and its size is rough", "VASP supplied the band edges' small steps from the k-mesh to the true extrema, and the spin–orbit shift", "the learned potential was given Y in place of Dy"], "electron_barrier_eV": 3.96, "hole_barrier_eV": 1.34, "hse06_band_gap_eV": 5.3, "interface_energy_J_per_m2": 1.94, "interface_energy_with_no_reservoir_J_per_m2": 1.94, "values_are": "means over the cells", "cells_without_a_result": 0, "barrier_standard_error_eV": 0.1, "barrier_standard_error_is": "from the 0.14 eV by which such a contact's cells usually scatter", "chemical_potentials_against_the_elements_eV": {"C": 0.0, "Dy": 0.0}, "cells": [{"contact_face": "(0001)", "contact_strains_percent": [4.0, 4.0], "area_angstrom2": 49.4, "formula": "C180Dy24", "electron_barrier_eV": 3.94, "hole_barrier_eV": 1.36, "interface_energy_J_per_m2": 1.9, "k_mesh": [4, 4, 1], "largest_force_eV_per_angstrom": 0.25, "relaxation_settled": true, "thickest_mixed_layer_angstrom": 0.0, "contact_atoms": 24, "contact_atoms_over_3.6_angstrom_from_the_semiconductors": 16, "structure_from_the_learned_potential": {"lattice_angstrom": [[7.553, 0.0, 0.0], [-3.777, 6.541, 0.0], [-1.883, -1.094, 37.446]], "species": ["Dy", "Dy", "Dy", "Dy", "Dy", "Dy", "Dy", "Dy", "C", "C", "C", "C", "C", "C", "C", "C", "C", "C", "C", "C", "C", "C", "C", "C", "C", "C", "C", "C", "C", "C", "C", "C", "C", "C", "C", "C", "C", "C", "C", "C", "C", "C", "C", "C", "C", "C", "C", "C", "C", "C", "C", "C", "C", "C", "C", "C", "C", "C", "C", "C", "C", "C", "C", "C", "C", "C", "C", "C", "C", "C", "C", "C", "C", "C", "C", "C", "C", "C", "C", "C", "C", "C", "C", "C", "C", "C", "C", "C", "C", "C", "C", "C", "C", "C", "C", "C", "C", "C", "C", "C", "C", "C", "C", "C", "C", "C", "C", "C", "C", "C", "C", "C", "C", "C", "C", "C", "C", "C", "C", "C", "C", "C", "C", "C", "C", "C", "C", "C", "C", "C", "C", "C", "C", "C", "C", "C", "C", "C", "C", "C", "C", "C", "C", "C", "C", "C", "C", "C", "C", "C", "C", "C", "C", "C", "C", "C", "C", "C", "C", "C", "C", "C", "C", "C", "C", "C", "C", "C", "C", "C", "C", "C", "C", "C", "C", "C", "C", "C", "C", "C", "C", "C", "C", "C", "C", "C", "C", "C", "Dy", "Dy", "Dy", "Dy", "Dy", "Dy", "Dy", "Dy", "Dy", "Dy", "Dy", "Dy", "Dy", "Dy", "Dy", "Dy"], "cartesian_positions_angstrom": [[6.29, 1.477, -15.546], [0.622, 4.738, -15.548], [4.41, 4.735, -15.546], [2.512, 1.47, -15.474], [2.508, 3.505, -12.545], [0.741, 0.437, -12.545], [4.279, 0.436, -12.543], [-1.265, 3.634, -12.364], [3.78, 2.181, -10.585], [1.258, 2.182, -10.581], [2.52, -0.008, -10.584], [6.295, 2.144, -10.554], [0.031, 4.376, -10.554], [5.006, 4.378, -10.555], [1.277, 6.529, -10.466], [2.519, 4.38, -10.46], [3.764, 6.532, -10.462], [-1.258, 5.093, -10.079], [5.028, 2.902, -10.085], [0.008, 2.9, -10.078], [1.269, 0.728, -10.057], [2.522, 2.901, -10.055], [3.774, 0.728, -10.059], [6.296, 0.721, -10.018], [1.262, 5.088, -10.016], [3.776, 5.09, -10.017], [-1.257, 5.084, -8.474], [5.03, 2.907, -8.48], [2.521, 2.898, -8.467], [1.263, 0.729, -8.471], [3.768, 0.739, -8.472], [-0.0, 2.913, -8.473], [6.301, 0.732, -8.452], [1.253, 5.086, -8.449], [3.779, 5.092, -8.452], [-0.005, 5.819, -7.967], [1.262, 3.632, -7.965], [-1.264, 3.632, -7.979], [5.04, 1.455, -7.967], [3.78, 3.641, -7.966], [2.511, 1.452, -7.965], [0.004, 1.461, -7.963], [-2.512, 5.813, -7.964], [2.515, 5.815, -7.947], [-0.004, 5.816, -6.421], [3.778, 3.629, -6.42], [1.262, 3.632, -6.42], [5.032, 1.456, -6.42], [2.518, 5.819, -6.409], [-1.256, 3.64, -6.426], [-2.51, 5.818, -6.416], [0.001, 1.455, -6.415], [2.52, 1.457, -6.417], [0.003, -0.0, -5.906], [-2.516, 4.361, -5.913], [1.254, 6.542, -5.908], [1.259, 2.182, -5.907], [-1.254, 6.546, -5.91], [2.519, 4.36, -5.908], [0.005, 4.362, -5.906], [-1.259, 2.186, -5.915], [3.776, 2.18, -5.9], [7.553, 0.002, -4.363], [1.26, 6.542, -4.369], [1.261, 2.179, -4.366], [-0.002, 4.361, -4.36], [5.037, 4.363, -4.369], [2.517, 0.004, -4.369], [2.516, 4.362, -4.365], [-1.258, 2.184, -4.371], [3.774, 2.18, -4.36], [5.035, 2.909, -3.853], [3.777, 5.086, -3.854], [6.293, 0.73, -3.855], [0.002, 2.906, -3.855], [-1.258, 5.091, -3.854], [1.258, 0.728, -3.852], [2.514, 2.909, -3.852], [1.258, 5.09, -3.855], [3.778, 0.724, -3.852], [5.036, 2.907, -2.313], [3.777, 5.088, -2.313], [6.294, 0.727, -2.313], [0.0, 2.907, -2.313], [-1.259, 5.088, -2.313], [1.259, 0.727, -2.313], [2.518, 2.907, -2.313], [1.259, 5.088, -2.313], [3.777, 0.727, -2.313], [-1.259, 3.634, -1.799], [-2.518, 5.814, -1.799], [0.0, 1.454, -1.799], [1.259, 3.634, -1.799], [0.0, 5.814, -1.799], [2.518, 1.454, -1.799], [3.777, 3.634, -1.799], [2.518, 5.814, -1.799], [5.036, 1.454, -1.799], [-1.259, 3.634, -0.257], [-2.518, 5.814, -0.257], [0.0, 1.454, -0.257], [1.259, 3.634, -0.257], [0.0, 5.814, -0.257], [2.518, 1.454, -0.257], [3.777, 3.634, -0.257], [2.518, 5.814, -0.257], [5.036, 1.454, -0.257], [0.0, 4.361, 0.257], [-1.259, 6.541, 0.257], [1.259, 2.18, 0.257], [2.518, 4.361, 0.257], [1.259, 6.541, 0.257], [3.777, 2.18, 0.257], [5.036, 4.361, 0.257], [0.0, 0.0, 0.257], [-1.259, 2.18, 0.257], [0.0, 4.361, 1.799], [-1.259, 6.541, 1.799], [1.259, 2.18, 1.799], [2.518, 4.361, 1.799], [1.259, 6.541, 1.799], [3.777, 2.18, 1.799], [5.036, 4.361, 1.799], [0.0, 0.0, 1.799], [-1.259, 2.18, 1.799], [1.259, 5.088, 2.313], [3.777, 0.727, 2.313], [2.518, 2.907, 2.313], [3.777, 5.088, 2.313], [6.294, 0.727, 2.313], [5.036, 2.907, 2.313], [-1.259, 5.088, 2.313], [1.259, 0.727, 2.313], [0.0, 2.907, 2.313], [1.26, 5.089, 3.853], [3.774, 0.729, 3.852], [2.52, 2.906, 3.852], [3.779, 5.089, 3.853], [6.294, 0.729, 3.853], [5.035, 2.907, 3.858], [-1.257, 5.097, 3.858], [1.264, 0.727, 3.852], [0.002, 2.908, 3.858], [0.003, 1.449, 4.369], [-1.26, 3.639, 4.357], [2.518, 1.456, 4.374], [1.264, 3.638, 4.366], [-2.522, 5.817, 4.37], [3.776, 3.638, 4.366], [5.035, 1.451, 4.368], [2.52, 5.815, 4.366], [0.006, 5.818, 4.368], [2.51, 1.458, 5.914], [-0.004, 1.457, 5.917], [1.252, 3.638, 5.913], [-2.521, 5.807, 5.918], [5.037, 1.456, 5.914], [2.519, 5.812, 5.914], [-1.26, 3.63, 5.91], [3.781, 3.641, 5.911], [0.0, 5.807, 5.914], [3.782, 2.188, 6.401], [1.248, 2.189, 6.406], [-1.259, 6.534, 6.4], [1.267, 6.536, 6.416], [3.765, 6.538, 6.42], [-1.261, 2.183, 6.426], [2.516, 4.368, 6.42], [5.042, 4.356, 6.427], [-0.007, 4.356, 6.428], [2.512, 0.003, 7.961], [3.77, 2.176, 7.963], [1.257, 2.179, 7.967], [5.035, -0.005, 8.004], [7.547, -0.003, 8.008], [2.516, 4.362, 8.008], [6.286, 2.169, 8.029], [0.007, 4.364, 8.028], [5.02, 4.368, 8.028], [2.516, 2.884, 8.414], [1.273, 0.735, 8.415], [3.755, 0.733, 8.41], [0.022, 2.887, 8.499], [5.0, 2.893, 8.496], [-1.264, 5.119, 8.492], [3.776, 5.086, 8.533], [6.29, 0.727, 8.526], [1.254, 5.085, 8.53], [-1.268, 3.637, 10.315], [0.502, 0.304, 10.504], [2.508, 3.765, 10.509], [4.516, 0.303, 10.507], [2.512, 5.825, 13.431], [-1.266, 5.819, 13.494], [0.617, 2.558, 13.497], [4.409, 2.561, 13.496], [-1.261, 3.646, 16.301], [0.625, 0.374, 16.279], [2.513, 3.645, 16.276], [4.402, 0.373, 16.276], [4.401, 2.557, 19.098], [2.513, 5.827, 19.121], [0.628, 2.557, 19.123], [-1.262, 5.83, 19.124]]}, "structure_relaxed_in_r2scan": {"lattice_angstrom": [[7.553, 0.0, 0.0], [-3.777, 6.541, 0.0], [-1.869, -1.109, 36.982]], "species": ["Dy", "Dy", "Dy", "Dy", "Dy", "Dy", "Dy", "Dy", "C", "C", "C", "C", "C", "C", "C", "C", "C", "C", "C", "C", "C", "C", "C", "C", "C", "C", "C", "C", "C", "C", "C", "C", "C", "C", "C", "C", "C", "C", "C", "C", "C", "C", "C", "C", "C", "C", "C", "C", "C", "C", "C", "C", "C", "C", "C", "C", "C", "C", "C", "C", "C", "C", "C", "C", "C", "C", "C", "C", "C", "C", "C", "C", "C", "C", "C", "C", "C", "C", "C", "C", "C", "C", "C", "C", "C", "C", "C", "C", "C", "C", "C", "C", "C", "C", "C", "C", "C", "C", "C", "C", "C", "C", "C", "C", "C", "C", "C", "C", "C", "C", "C", "C", "C", "C", "C", "C", "C", "C", "C", "C", "C", "C", "C", "C", "C", "C", "C", "C", "C", "C", "C", "C", "C", "C", "C", "C", "C", "C", "C", "C", "C", "C", "C", "C", "C", "C", "C", "C", "C", "C", "C", "C", "C", "C", "C", "C", "C", "C", "C", "C", "C", "C", "C", "C", "C", "C", "C", "C", "C", "C", "C", "C", "C", "C", "C", "C", "C", "C", "C", "C", "C", "C", "C", "C", "C", "C", "C", "C", "Dy", "Dy", "Dy", "Dy", "Dy", "Dy", "Dy", "Dy", "Dy", "Dy", "Dy", "Dy", "Dy", "Dy", "Dy", "Dy"], "cartesian_positions_angstrom": [[6.276, 1.486, -15.448], [0.596, 4.728, -15.453], [4.403, 4.732, -15.444], [2.521, 1.454, -15.349], [2.516, 3.476, -12.51], [0.764, 0.444, -12.508], [4.25, 0.456, -12.509], [-1.271, 3.64, -12.402], [3.774, 2.182, -10.567], [1.257, 2.182, -10.565], [2.516, 0.001, -10.566], [6.293, 2.153, -10.53], [0.024, 4.376, -10.53], [5.008, 4.376, -10.526], [1.28, 6.529, -10.459], [2.515, 4.386, -10.454], [3.754, 6.531, -10.454], [-1.261, 5.095, -10.083], [5.026, 2.905, -10.083], [0.004, 2.905, -10.082], [1.262, 0.732, -10.061], [2.515, 2.903, -10.061], [3.769, 0.731, -10.062], [6.291, 0.724, -10.033], [1.26, 5.091, -10.033], [3.77, 5.092, -10.031], [-1.264, 5.09, -8.48], [5.039, 2.912, -8.482], [2.514, 2.91, -8.476], [1.263, 0.73, -8.477], [3.772, 0.726, -8.477], [-0.005, 2.906, -8.48], [6.29, 0.734, -8.459], [1.258, 5.09, -8.459], [3.777, 5.084, -8.46], [-0.003, 5.813, -7.972], [1.252, 3.636, -7.973], [-1.259, 3.639, -7.982], [5.029, 1.46, -7.973], [3.778, 3.632, -7.971], [2.518, 1.459, -7.982], [-0.0, 1.453, -7.973], [-2.522, 5.817, -7.972], [2.519, 5.819, -7.957], [-0.003, 5.817, -6.422], [3.778, 3.632, -6.421], [1.256, 3.631, -6.423], [5.029, 1.458, -6.422], [2.516, 5.815, -6.416], [-1.258, 3.634, -6.426], [-2.516, 5.819, -6.422], [0.001, 1.457, -6.423], [2.516, 1.453, -6.425], [-0.001, 0.003, -5.911], [-2.515, 4.363, -5.918], [1.256, 6.545, -5.911], [1.259, 2.18, -5.91], [-1.26, 6.543, -5.909], [2.516, 4.359, -5.913], [-0.002, 4.362, -5.915], [-1.261, 2.181, -5.916], [3.772, 2.182, -5.908], [7.555, 0.002, -4.368], [1.256, 6.542, -4.368], [1.258, 2.18, -4.366], [-0.0, 4.362, -4.37], [5.033, 4.361, -4.373], [2.518, -0.002, -4.366], [2.518, 4.358, -4.37], [-1.258, 2.18, -4.371], [3.778, 2.182, -4.364], [5.038, 2.909, -3.855], [3.774, 5.088, -3.856], [6.293, 0.726, -3.856], [-0.002, 2.908, -3.856], [-1.261, 5.085, -3.855], [1.26, 0.727, -3.854], [2.517, 2.906, -3.854], [1.26, 5.088, -3.856], [3.775, 0.728, -3.854], [5.036, 2.907, -2.313], [3.777, 5.088, -2.313], [6.294, 0.727, -2.313], [0.0, 2.907, -2.313], [-1.259, 5.088, -2.313], [1.259, 0.727, -2.313], [2.518, 2.907, -2.313], [1.259, 5.088, -2.313], [3.777, 0.727, -2.313], [-1.259, 3.634, -1.799], [-2.518, 5.814, -1.799], [0.0, 1.454, -1.799], [1.259, 3.634, -1.799], [0.0, 5.814, -1.799], [2.518, 1.454, -1.799], [3.777, 3.634, -1.799], [2.518, 5.814, -1.799], [5.036, 1.454, -1.799], [-1.259, 3.634, -0.257], [-2.518, 5.814, -0.257], [0.0, 1.454, -0.257], [1.259, 3.634, -0.257], [0.0, 5.814, -0.257], [2.518, 1.454, -0.257], [3.777, 3.634, -0.257], [2.518, 5.814, -0.257], [5.036, 1.454, -0.257], [0.0, 4.361, 0.257], [-1.259, 6.541, 0.257], [1.259, 2.18, 0.257], [2.518, 4.361, 0.257], [1.259, 6.541, 0.257], [3.777, 2.18, 0.257], [5.036, 4.361, 0.257], [0.0, 0.0, 0.257], [-1.259, 2.18, 0.257], [0.0, 4.361, 1.799], [-1.259, 6.541, 1.799], [1.259, 2.18, 1.799], [2.518, 4.361, 1.799], [1.259, 6.541, 1.799], [3.777, 2.18, 1.799], [5.036, 4.361, 1.799], [0.0, 0.0, 1.799], [-1.259, 2.18, 1.799], [1.259, 5.088, 2.313], [3.777, 0.727, 2.313], [2.518, 2.907, 2.313], [3.777, 5.088, 2.313], [6.294, 0.727, 2.313], [5.036, 2.907, 2.313], [-1.259, 5.088, 2.313], [1.259, 0.727, 2.313], [0.0, 2.907, 2.313], [1.259, 5.087, 3.856], [3.778, 0.727, 3.855], [2.518, 2.905, 3.855], [3.778, 5.088, 3.857], [6.295, 0.726, 3.856], [5.036, 2.907, 3.858], [-1.258, 5.09, 3.858], [1.26, 0.727, 3.855], [0.0, 2.906, 3.858], [-0.002, 1.452, 4.367], [-1.259, 3.635, 4.365], [2.518, 1.452, 4.368], [1.259, 3.635, 4.366], [-2.519, 5.814, 4.369], [3.776, 3.636, 4.366], [5.038, 1.453, 4.367], [2.518, 5.814, 4.365], [0.003, 5.814, 4.367], [2.517, 1.455, 5.909], [-0.004, 1.454, 5.917], [1.256, 3.635, 5.915], [-2.518, 5.809, 5.919], [5.04, 1.454, 5.917], [2.518, 5.814, 5.922], [-1.258, 3.634, 5.92], [3.778, 3.636, 5.917], [0.0, 5.809, 5.917], [3.782, 2.183, 6.403], [1.252, 2.184, 6.406], [-1.259, 6.537, 6.402], [1.261, 6.539, 6.42], [3.774, 6.54, 6.419], [-1.259, 2.185, 6.426], [2.516, 4.364, 6.419], [5.038, 4.356, 6.427], [-0.003, 4.357, 6.427], [2.519, 0.003, 7.976], [3.774, 2.176, 7.977], [1.264, 2.177, 7.976], [5.042, -0.005, 8.005], [7.549, -0.005, 8.004], [2.52, 4.364, 8.004], [6.295, 2.172, 8.028], [0.008, 4.363, 8.028], [5.03, 4.364, 8.028], [2.519, 2.882, 8.398], [1.28, 0.737, 8.397], [3.754, 0.739, 8.401], [0.026, 2.891, 8.471], [5.01, 2.893, 8.474], [-1.258, 5.115, 8.474], [3.776, 5.087, 8.509], [6.295, 0.725, 8.509], [1.261, 5.086, 8.509], [-1.251, 3.632, 10.348], [0.491, 0.288, 10.451], [2.515, 3.796, 10.453], [4.559, 0.274, 10.452], [2.509, 5.825, 13.3], [-1.247, 5.791, 13.398], [0.628, 2.546, 13.395], [4.434, 2.552, 13.402], [-1.25, 3.639, 16.132], [0.624, 0.358, 16.077], [2.513, 3.648, 16.084], [4.406, 0.356, 16.084], [4.41, 2.53, 18.807], [2.539, 5.811, 18.86], [0.65, 2.521, 18.853], [-1.247, 5.815, 18.853]]}}, {"contact_face": "(0001)", "contact_strains_percent": [5.9, 5.9], "area_angstrom2": 38.4, "formula": "C126Dy18", "electron_barrier_eV": 3.97, "hole_barrier_eV": 1.32, "interface_energy_J_per_m2": 1.97, "k_mesh": [6, 6, 1], "largest_force_eV_per_angstrom": 0.207, "relaxation_settled": true, "thickest_mixed_layer_angstrom": 0.0, "contact_atoms": 18, "contact_atoms_over_3.6_angstrom_from_the_semiconductors": 12, "structure_from_the_learned_potential": {"lattice_angstrom": [[-1.259, 6.541, 0.0], [-5.035, -4.361, 0.0], [1.192, 2.277, 35.259]], "species": ["Dy", "Dy", "Dy", "Dy", "Dy", "Dy", "C", "C", "C", "C", "C", "C", "C", "C", "C", "C", "C", "C", "C", "C", "C", "C", "C", "C", "C", "C", "C", "C", "C", "C", "C", "C", "C", "C", "C", "C", "C", "C", "C", "C", "C", "C", "C", "C", "C", "C", "C", "C", "C", "C", "C", "C", "C", "C", "C", "C", "C", "C", "C", "C", "C", "C", "C", "C", "C", "C", "C", "C", "C", "C", "C", "C", "C", "C", "C", "C", "C", "C", "C", "C", "C", "C", "C", "C", "C", "C", "C", "C", "C", "C", "C", "C", "C", "C", "C", "C", "C", "C", "C", "C", "C", "C", "C", "C", "C", "C", "C", "C", "C", "C", "C", "C", "C", "C", "C", "C", "C", "C", "C", "C", "C", "C", "C", "C", "C", "C", "C", "C", "C", "C", "C", "C", "Dy", "Dy", "Dy", "Dy", "Dy", "Dy", "Dy", "Dy", "Dy", "Dy", "Dy", "Dy"], "cartesian_positions_angstrom": [[-4.044, -1.455, -13.446], [-1.534, 5.811, -13.451], [-2.8, 2.184, -13.449], [-0.573, 1.56, -10.45], [-4.708, 0.77, -10.451], [-3.173, 4.213, -10.417], [-5.038, 2.903, -8.563], [-1.28, 5.086, -8.52], [-5.037, -1.426, -8.506], [-2.503, 2.891, -8.503], [-1.271, 0.717, -8.447], [-2.534, -1.438, -8.438], [-3.757, 0.719, -8.424], [-5.037, 1.451, -8.019], [-3.781, 3.627, -8.019], [-5.032, -2.9, -8.014], [-1.26, 3.641, -8.01], [-1.266, -0.724, -8.001], [-2.516, 1.452, -7.988], [-3.78, -0.729, -7.985], [-5.045, 1.463, -6.425], [-5.029, -2.901, -6.424], [-3.775, 3.627, -6.423], [-1.258, -0.735, -6.413], [-1.26, 3.635, -6.419], [-2.514, 1.456, -6.409], [-3.783, -0.728, -6.406], [-1.258, 2.182, -5.919], [-2.518, 4.355, -5.917], [-6.301, 2.183, -5.913], [-3.775, -2.18, -5.915], [-5.039, 0.004, -5.915], [-2.52, -0.001, -5.912], [-3.775, 2.178, -5.914], [-2.517, 0.001, -4.369], [-3.773, -2.183, -4.369], [-1.252, 2.183, -4.375], [-5.038, 0.001, -4.369], [-2.517, 4.359, -4.369], [-5.034, -4.356, -4.366], [-3.783, 2.177, -4.366], [-5.032, -1.453, -3.857], [-1.26, 5.087, -3.856], [-3.778, 0.724, -3.858], [-5.036, 2.908, -3.853], [-1.256, 0.73, -3.857], [-2.516, 2.904, -3.86], [-2.517, -1.453, -3.857], [-5.036, -1.454, -2.313], [-1.259, 5.088, -2.313], [-3.777, 0.727, -2.313], [-5.036, 2.907, -2.313], [-1.259, 0.727, -2.313], [-2.518, 2.907, -2.313], [-2.518, -1.454, -2.313], [-3.777, -0.727, -1.799], [-5.036, 1.454, -1.799], [-2.518, 1.454, -1.799], [-3.777, 3.634, -1.799], [-5.036, -2.907, -1.799], [-1.259, 3.634, -1.799], [-1.259, -0.727, -1.799], [-3.777, -0.727, -0.257], [-5.036, 1.454, -0.257], [-2.518, 1.454, -0.257], [-3.777, 3.634, -0.257], [-5.036, -2.907, -0.257], [-1.259, 3.634, -0.257], [-1.259, -0.727, -0.257], [-2.518, 0.0, 0.257], [-3.777, 2.18, 0.257], [-1.259, 2.18, 0.257], [-2.518, 4.361, 0.257], [-3.777, -2.18, 0.257], [-5.036, 0.0, 0.257], [-1.259, 6.541, 0.257], [-2.518, 0.0, 1.799], [-3.777, 2.18, 1.799], [-1.259, 2.18, 1.799], [-2.518, 4.361, 1.799], [-3.777, -2.18, 1.799], [-5.036, 0.0, 1.799], [-1.259, 6.541, 1.799], [-1.259, 0.727, 2.313], [-2.518, 2.907, 2.313], [-5.036, -1.454, 2.313], [-1.259, 5.088, 2.313], [-2.518, -1.454, 2.313], [-3.777, 0.727, 2.313], [-5.036, 2.907, 2.313], [-1.261, 0.729, 3.857], [-2.516, 2.906, 3.855], [-5.041, -1.45, 3.858], [-1.265, 5.089, 3.857], [-2.519, -1.455, 3.855], [-3.78, 0.728, 3.857], [-5.035, 2.909, 3.857], [-2.52, 1.451, 4.371], [-1.266, 3.638, 4.373], [-3.776, -0.728, 4.366], [-5.04, 1.455, 4.369], [-1.264, -0.726, 4.369], [-3.775, 3.634, 4.368], [-5.034, -2.903, 4.368], [-2.52, 1.454, 5.915], [-5.033, 1.458, 5.91], [-3.779, -0.728, 5.911], [-1.26, 3.631, 5.918], [-1.265, -0.727, 5.917], [-3.778, 3.636, 5.916], [-5.04, -2.903, 5.912], [-5.039, -4.357, 6.406], [-5.037, -0.003, 6.407], [-3.769, 2.183, 6.417], [-3.778, -2.175, 6.424], [-1.263, 2.177, 6.42], [-2.524, 4.354, 6.422], [-2.517, -0.004, 6.425], [0.0, -0.001, 7.981], [-5.038, -0.003, 7.983], [-3.776, 2.176, 7.998], [-1.26, 2.18, 8.007], [-3.78, -2.179, 8.015], [-2.516, 4.357, 8.015], [-2.515, -0.008, 8.019], [-1.244, 5.1, 8.424], [-3.8, 0.724, 8.436], [-5.032, 2.884, 8.442], [-1.235, 0.73, 8.501], [-5.055, -1.444, 8.504], [-2.52, 2.887, 8.515], [-2.514, -1.46, 8.56], [-2.714, 0.768, 10.425], [-1.754, 4.278, 10.453], [-4.157, -2.651, 10.458], [-0.767, 0.084, 13.457], [-4.541, -0.633, 13.457], [-3.285, 3.001, 13.46], [-1.603, 4.452, 16.233], [-2.866, 0.818, 16.234], [-4.125, -2.816, 16.231], [-3.285, 3.005, 19.038], [-4.545, -0.63, 19.042], [-0.769, 0.096, 19.036]]}, "structure_relaxed_in_r2scan": {"lattice_angstrom": [[-1.259, 6.541, 0.0], [-5.035, -4.361, 0.0], [1.227, 2.209, 34.825]], "species": ["Dy", "Dy", "Dy", "Dy", "Dy", "Dy", "C", "C", "C", "C", "C", "C", "C", "C", "C", "C", "C", "C", "C", "C", "C", "C", "C", "C", "C", "C", "C", "C", "C", "C", "C", "C", "C", "C", "C", "C", "C", "C", "C", "C", "C", "C", "C", "C", "C", "C", "C", "C", "C", "C", "C", "C", "C", "C", "C", "C", "C", "C", "C", "C", "C", "C", "C", "C", "C", "C", "C", "C", "C", "C", "C", "C", "C", "C", "C", "C", "C", "C", "C", "C", "C", "C", "C", "C", "C", "C", "C", "C", "C", "C", "C", "C", "C", "C", "C", "C", "C", "C", "C", "C", "C", "C", "C", "C", "C", "C", "C", "C", "C", "C", "C", "C", "C", "C", "C", "C", "C", "C", "C", "C", "C", "C", "C", "C", "C", "C", "C", "C", "C", "C", "C", "C", "Dy", "Dy", "Dy", "Dy", "Dy", "Dy", "Dy", "Dy", "Dy", "Dy", "Dy", "Dy"], "cartesian_positions_angstrom": [[-4.061, -1.455, -13.357], [-1.54, 5.845, -13.354], [-2.816, 2.194, -13.353], [-0.6, 1.587, -10.424], [-4.758, 0.833, -10.422], [-3.216, 4.206, -10.415], [-5.037, 2.903, -8.512], [-1.278, 5.076, -8.484], [-5.03, -1.433, -8.475], [-2.505, 2.888, -8.482], [-1.273, 0.707, -8.419], [-2.537, -1.437, -8.414], [-3.757, 0.725, -8.401], [-5.042, 1.453, -8.004], [-3.779, 3.627, -8.014], [-5.035, -2.91, -8.012], [-1.261, 3.628, -8.007], [-1.264, -0.732, -8.003], [-2.516, 1.45, -7.993], [-3.781, -0.723, -7.986], [-5.044, 1.45, -6.416], [-5.032, -2.906, -6.427], [-3.773, 3.628, -6.426], [-1.261, -0.731, -6.411], [-1.26, 3.633, -6.414], [-2.511, 1.453, -6.408], [-3.781, -0.725, -6.406], [-1.254, 2.182, -5.919], [-2.518, 4.356, -5.921], [-6.299, 2.18, -5.925], [-3.774, -2.18, -5.92], [-5.04, -0.004, -5.916], [-2.518, -0.002, -5.91], [-3.777, 2.175, -5.924], [-2.517, -0.001, -4.365], [-3.774, -2.184, -4.368], [-1.255, 2.18, -4.369], [-5.038, 0.0, -4.367], [-2.516, 4.359, -4.369], [-5.033, -4.361, -4.37], [-3.777, 2.181, -4.37], [-5.033, -1.455, -3.858], [-1.259, 5.088, -3.855], [-3.777, 0.726, -3.858], [-5.035, 2.906, -3.855], [-1.258, 0.725, -3.857], [-2.515, 2.906, -3.856], [-2.517, -1.455, -3.857], [-5.036, -1.454, -2.313], [-1.259, 5.088, -2.313], [-3.777, 0.727, -2.313], [-5.036, 2.907, -2.313], [-1.259, 0.727, -2.313], [-2.518, 2.907, -2.313], [-2.518, -1.454, -2.313], [-3.777, -0.727, -1.799], [-5.036, 1.454, -1.799], [-2.518, 1.454, -1.799], [-3.777, 3.634, -1.799], [-5.036, -2.907, -1.799], [-1.259, 3.634, -1.799], [-1.259, -0.727, -1.799], [-3.777, -0.727, -0.257], [-5.036, 1.454, -0.257], [-2.518, 1.454, -0.257], [-3.777, 3.634, -0.257], [-5.036, -2.907, -0.257], [-1.259, 3.634, -0.257], [-1.259, -0.727, -0.257], [-2.518, 0.0, 0.257], [-3.777, 2.18, 0.257], [-1.259, 2.18, 0.257], [-2.518, 4.361, 0.257], [-3.777, -2.18, 0.257], [-5.036, 0.0, 0.257], [-1.259, 6.541, 0.257], [-2.518, 0.0, 1.799], [-3.777, 2.18, 1.799], [-1.259, 2.18, 1.799], [-2.518, 4.361, 1.799], [-3.777, -2.18, 1.799], [-5.036, 0.0, 1.799], [-1.259, 6.541, 1.799], [-1.259, 0.727, 2.313], [-2.518, 2.907, 2.313], [-5.036, -1.454, 2.313], [-1.259, 5.088, 2.313], [-2.518, -1.454, 2.313], [-3.777, 0.727, 2.313], [-5.036, 2.907, 2.313], [-1.257, 0.728, 3.854], [-2.516, 2.907, 3.857], [-5.036, -1.452, 3.857], [-1.259, 5.087, 3.859], [-2.516, -1.456, 3.855], [-3.776, 0.723, 3.856], [-5.036, 2.909, 3.858], [-2.515, 1.451, 4.367], [-1.259, 3.633, 4.368], [-3.773, -0.731, 4.369], [-5.033, 1.454, 4.364], [-1.26, -0.726, 4.368], [-3.775, 3.635, 4.369], [-5.036, -2.904, 4.368], [-2.513, 1.458, 5.918], [-5.034, 1.454, 5.911], [-3.772, -0.723, 5.923], [-1.258, 3.633, 5.918], [-1.251, -0.725, 5.923], [-3.775, 3.633, 5.921], [-5.033, -2.905, 5.921], [-5.03, -4.357, 6.417], [-5.035, -0.002, 6.412], [-3.772, 2.18, 6.412], [-3.776, -2.175, 6.427], [-1.255, 2.181, 6.418], [-2.517, 4.359, 6.425], [-2.508, 0.004, 6.427], [0.007, 0.007, 8.01], [-5.039, 0.009, 8.0], [-3.774, 2.179, 7.995], [-1.257, 2.185, 8.013], [-3.774, -2.17, 8.016], [-2.523, 4.361, 8.013], [-2.513, 0.001, 8.016], [-1.251, 5.11, 8.417], [-3.796, 0.73, 8.415], [-5.019, 2.894, 8.421], [-1.237, 0.738, 8.488], [-5.051, -1.431, 8.489], [-2.523, 2.888, 8.485], [-2.516, -1.449, 8.523], [-2.749, 0.662, 10.432], [-1.857, 4.232, 10.424], [-4.252, -2.703, 10.426], [-0.866, 0.019, 13.376], [-4.626, -0.684, 13.368], [-3.377, 2.978, 13.38], [-1.625, 4.405, 16.08], [-2.905, 0.774, 16.067], [-4.163, -2.858, 16.078], [-3.309, 2.965, 18.784], [-4.573, -0.673, 18.779], [-0.787, 0.052, 18.773]]}}], "run_times": ["structure search with the learned potential PET-MAD, 2 runs (144 to 204 atoms): 817 to 1,320 s each on 16 vCPUs (AMD EPYC).", "r²SCAN relaxation in our DFT code, 2 runs (144 to 204 atoms): 118 to 503 s each on 16 vCPUs (AMD EPYC, Intel Xeon).", "r²SCAN single point in our DFT code (204 atoms): 410 s on 16 vCPUs (AMD EPYC).", "r²SCAN single point in our DFT code (144 atoms): 136 s on 16 vCPUs (AMD EPYC)."]}